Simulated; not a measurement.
{"formula": "Ti3Ni2Pd2As4", "space_group": "Pm", "property": "Bader charges", "method": {"name": "r²SCAN, with Bader's analysis of the density", "program": "our DFT code", "known_error": "In our tests on over 100 crystals, our DFT code's and VASP's mean charges of an element differed by 0.01 e in the median, and by about 0.3 e at most, in perchlorates, where our DFT code's match a calculation with all the electrons."}, "notes": ["Sites are numbered by element in the order of the structure's list, and are given only where an element's atoms differ by 0.05 e or more.", "A Bader charge is not an oxidation state: in a salt it's usually smaller, and in an alloy it also counts how the atoms share the space.", "Our own script averages the atoms' charges, and gives any maximum of the density on a bond between two like atoms of a non-metal or metalloid to those atoms.", "Electrons between the atoms, as in an electride, count as an atom's unless the density has a maximum there."], "structure": {"cell": {"a": 6.232, "b": 3.731, "c": 7.355, "beta": 91.59}, "sites": [["Ti", "1a", 0, 0, 0], ["Ti", "1a", 0.4977, 0, 0.1327], ["Ti", "1b", 0.5713, 0.5, 0.4969], ["Ni", "1a", 0.8957, 0, 0.3703], ["Ni", "1b", 0.1753, 0.5, 0.2573], ["Pd", "1a", 0.3966, 0, 0.7464], ["Pd", "1b", 0.6859, 0.5, 0.8749], ["As", "1a", 0.277, 0, 0.4265], ["As", "1a", 0.825, 0, 0.6772], ["As", "1b", 0.2708, 0.5, 0.9498], ["As", "1b", 0.7931, 0.5, 0.2021]], "relaxed_in": "r²SCAN", "starting_structure": "a calculated one from the Open Quantum Materials Database"}, "values": {"mean_charges_e": {"Ti": 1.46, "Ni": -0.11, "Pd": -0.44, "As": -0.81}, "charges_of_unlike_sites_e": {"Ti1": 1.46, "Ti2": 1.43, "Ti3": 1.48, "Ni1": -0.08, "Ni2": -0.14, "Pd1": -0.37, "Pd2": -0.52, "As1": -0.79, "As2": -0.55, "As3": -0.87, "As4": -1.04}, "mean_basin_volumes_Å3": {"Ti": 10.3, "Ni": 12.8, "Pd": 17.4, "As": 19.9}}, "ground_state": {"method": "r²SCAN", "program": "our DFT code", "energy_above_hull_meV_per_atom": 12, "magnetic_order": "none"}, "notes_on_the_results": {"notes": ["The remaining notes are on the crystal's structure and ground state.", "The crystal lies 12 meV per atom above another structure of this formula, one from OQMD in space group Pm too but with its atoms arranged differently."]}, "run_times": {"this_property": ["Our DFT code, r²SCAN single point with Bader charges (11 atoms, 512 k-points): 38 s on 16 vCPUs (Intel Xeon)."]}}